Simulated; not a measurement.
{"material": "Ti₃SiC₂ on Cd₂SeTe(001)", "family": "semiconductors under one contact", "design": {"semiconductor": "Cd2SeTe", "face": "(001)", "contact": "Ti3SiC2"}, "name": "Ti₃SiC₂ on Cd₂SeTe(001)", "semiconductor": "Cd2SeTe", "semiconductor_face": "(001)", "contact": "Ti3SiC2", "contact_structure": "MAX phase", "contact_space_group": "P6_3/mmc", "spin": "none, so any magnetic order is left out", "terminating_element": null, "segregated_element": null, "method": "Periodic cells of alternating semiconductor and contact, each with two interfaces and its own orientation of the contact, which takes the strain. The learned potential PET-MAD chose each cell's endings and arrangement. Our DFT code then relaxed all but the semiconductor's middle in r²SCAN (PAW, 480 eV). A barrier joins r²SCAN's Fermi level to the bulk's HSE06 band edges through the electrostatic potential in that middle, with spin–orbit coupling in the valence edge. It and the interface energy are means of the cell's two interfaces. The interface energy is against the bulk semiconductor and the strained contact, whose strain energy is the learned potential's, at the chemical potentials given, which are in the middle of any range that is left free, and against the pure element for any added atoms. That with no reservoir has each cell at the potentials that favour it least, of those that the two crystals allow with the difference between the two mixed elements held as given. A relaxation has settled once its forces are under 0.12 eV/Å and the next step promises under 0.03 eV, or once they are under 0.35 eV/Å and two steps have gained under 0.03 eV.", "check_against_measurements": {"summary": "The calculated electron barriers were compared with 84 published values, for cleanly laid metals and a few silicides on 16 semiconductors, and their difference between two semiconductors under one contact was 0.42 eV off (root mean square), or 0.38 eV without two partly finished cases. Diamond, SiC, GaN and ZnO were then set aside, as their barriers had been 0.6 to 1.2 eV off in separate checks of changing the contact, and on the other eleven it was 0.30 eV off, against 0.58 eV for predicting none, with barriers that were 0.16 eV too low on average, and nearly 0.4 eV on ZnS, ZnTe and CdTe. The difference between two contacts on one III–V crystal was worse than predicting none, and so was that between two nitrides or other such compounds on Si or Ge. On Ge, counting a later comparison, six of the seven contacts that were calculated under 0.35 eV measure 0.49 to 0.60. The ordered alloys, InAs, GaSb, AlSb, AlP, BP, BAs, BeTe, CdSe, the polar faces of CdS, compound contacts on any of these but Si and Ge, hole barriers, interface energies and the effect of changing the face are unchecked.", "properties": {"electron barrier": {"bar": "missed, with an error in a change of 0.42 eV, against a bar of 0.40 and 1.50 for predicting no change, once two partly finished cases are counted", "least_change_taken_as_resolved": "0.45 eV"}}, "failed": {"a barrier's change between two contacts on one III–V crystal": "an error in a change of 0.22 eV, against a bar of 0.40 and 0.17 for predicting no change", "a barrier's change between two nitrides or other such compounds on Si or Ge": "an error in a change of 0.36 eV, against a bar of 0.40 and 0.26 for predicting no change"}}, "notes": ["every interface is clean and at 0 K; the search lets the outer 3 to 4 Å of each crystal mix, which for a reactive metal can take up most or all of the contact, as that may be only 11 Å thick", "the search is short and can miss the lowest arrangement, and the barriers have no image lowering or band bending", "the k-mesh is shifted to leave out the zone's centre, so states at a band's very edge aren't sampled; a negative barrier means that the Fermi level lies in the band, and its size is rough", "VASP supplied the band edges' small steps from the k-mesh to the true extrema, and the spin–orbit shift", "the two mixed elements' chemical potentials differ as the energies of formation of CdSe and CdTe do, or as nearly as the contact allows", "Cd₂SeTe is an ordered crystal, which stands for the alloy with equal parts", "a parent compound's calculated gap is 0.2 to 0.4 eV too narrow, so this crystal's is probably narrower than the real alloy's"], "caution": "Some of these results are doubtful; see the notes after them.", "electron_barrier_eV": -0.32, "hole_barrier_eV": 1.41, "hse06_band_gap_eV": 1.1, "interface_energy_J_per_m2": -1.16, "interface_energy_with_no_reservoir_J_per_m2": 1.08, "values_are": "means over the cells", "cells_without_a_result": 0, "barrier_standard_error_eV": 0.14, "barrier_standard_error_is": "from the 0.14 eV by which such a contact's cells usually scatter", "chemical_potentials_against_the_elements_eV": {"Cd": -0.55, "Se": -0.95, "Te": -0.55, "Ti": -0.65, "Si": -1.95, "C": -0.97}, "cells": [{"contact_face": "(0001)", "contact_strains_percent": [3.8, -0.2], "area_angstrom2": 101.3, "formula": "C48Cd40Se27Si12Te22Ti72", "electron_barrier_eV": -0.32, "hole_barrier_eV": 1.41, "interface_energy_J_per_m2": -1.16, "rough_electron_barriers_at_the_semiconductors_upper_and_lower_faces_from_the_field_in_its_middle_eV": [-0.39, -0.24], "depth_of_the_deepest_atom_whose_bonding_differs_from_the_bulks_angstrom": 4.6, "k_mesh": [4, 2, 1], "largest_force_eV_per_angstrom": 0.053, "relaxation_settled": true, "thickest_mixed_layer_angstrom": 0.0, "contact_atoms": 132, "contact_atoms_over_3.6_angstrom_from_the_semiconductors": 85, "structure_from_the_learned_potential": {"lattice_angstrom": [[4.5, 4.501, 0.0], [-13.501, 9.002, 0.0], [1.23, 1.73, 43.216]], "species": ["Ti", "Ti", "Ti", "Ti", "Ti", "Ti", "Ti", "Ti", "Ti", "Ti", "Ti", "Ti", "C", "C", "C", "C", "C", "C", "C", "C", "C", "C", "C", "C", "Ti", "Ti", "Ti", "Ti", "Ti", "Ti", "Ti", "Ti", "Ti", "Ti", "Ti", "Ti", "Se", "Se", "Se", "Se", "Se", "Se", "Te", "Cd", "Cd", "Cd", "Cd", "Cd", "Te", "Te", "Te", "Te", "Te", "Cd", "Cd", "Cd", "Cd", "Cd", "Se", "Se", "Se", "Se", "Se", "Cd", "Cd", "Cd", "Cd", "Cd", "Te", "Te", "Te", "Te", "Te", "Cd", "Cd", "Cd", "Cd", "Cd", "Se", "Se", "Se", "Se", "Se", "Cd", "Cd", "Cd", "Cd", "Cd", "Te", "Te", "Te", "Te", "Te", "Cd", "Cd", "Cd", "Cd", "Cd", "Se", "Se", "Se", "Se", "Se", "Cd", "Cd", "Cd", "Cd", "Cd", "Te", "Te", "Te", "Te", "Te", "Cd", "Cd", "Cd", "Cd", "Cd", "Te", "Se", "Se", "Se", "Se", "Se", "Se", "Ti", "Ti", "Ti", "Ti", "Ti", "Ti", "Ti", "Ti", "Ti", "Ti", "Ti", "Ti", "C", "C", "C", "C", "C", "C", "C", "C", "C", "C", "C", "C", "Ti", "Ti", "Ti", "Ti", "Ti", "Ti", "Ti", "Ti", "Ti", "Ti", "Ti", "Ti", "C", "C", "C", "C", "C", "C", "C", "C", "C", "C", "C", "C", "Ti", "Ti", "Ti", "Ti", "Ti", "Ti", "Ti", "Ti", "Ti", "Ti", "Ti", "Ti", "Si", "Si", "Si", "Si", "Si", "Si", "Si", "Si", "Si", "Si", "Si", "Si", "Ti", "Ti", "Ti", "Ti", "Ti", "Ti", "Ti", "Ti", "Ti", "Ti", "Ti", "Ti", "C", "C", "C", "C", "C", "C", "C", "C", "C", "C", "C", "C"], "cartesian_positions_angstrom": [[-3.444, 4.602, -18.792], [-1.178, 6.862, -18.789], [-0.443, 3.867, -18.792], [2.566, 3.107, -18.742], [1.804, 6.111, -18.777], [-6.443, 5.355, -18.718], [0.286, 0.843, -18.725], [-4.198, 7.606, -18.706], [-7.95, 11.337, -18.679], [-10.182, 9.094, -18.674], [-7.177, 8.338, -18.653], [-4.938, 10.588, -18.645], [-1.675, 5.118, -17.597], [1.283, 4.387, -17.487], [-11.466, 10.358, -17.434], [-4.676, 5.82, -17.45], [-3.934, 2.853, -17.489], [-2.414, 8.093, -17.447], [-0.966, 2.12, -17.462], [-9.233, 12.621, -17.408], [-10.686, 7.343, -17.357], [-8.454, 9.595, -17.343], [-5.42, 8.824, -17.347], [-7.672, 6.578, -17.341], [0.805, 2.64, -16.496], [-2.894, 6.305, -16.492], [-5.19, 4.109, -16.459], [-2.192, 3.412, -16.456], [-11.958, 8.569, -16.364], [0.02, 5.645, -16.41], [2.947, 4.885, -16.38], [-3.642, 9.314, -16.302], [-6.719, 10.078, -16.269], [-9.747, 10.899, -16.273], [-8.907, 7.863, -16.257], [-5.911, 7.051, -16.27], [-2.772, 1.92, -14.571], [2.146, 3.25, -14.537], [-8.036, 11.47, -14.487], [-1.752, 5.249, -14.501], [-7.067, 8.3, -14.388], [-6.242, 5.013, -14.392], [-10.351, 9.11, -14.168], [-3.841, 7.314, -13.968], [-5.036, 10.608, -13.918], [-11.035, 11.145, -12.07], [-6.721, 6.716, -11.958], [-2.377, 2.312, -11.969], [-4.144, 6.793, -11.148], [-9.295, 6.645, -11.108], [-0.415, 6.82, -11.063], [-8.596, 11.264, -10.912], [0.047, 2.255, -10.75], [-9.015, 9.022, -9.328], [-4.485, 4.454, -9.328], [-4.489, 8.962, -9.303], [-0.033, 4.725, -9.255], [-9.016, 13.356, -9.144], [-11.208, 8.995, -7.789], [-6.748, 4.526, -7.837], [-6.742, 8.962, -7.844], [2.205, 4.512, -7.795], [-2.288, 4.509, -7.811], [-6.75, 11.252, -6.324], [-2.25, 6.751, -6.324], [-6.75, 6.751, -6.324], [-11.251, 11.252, -6.324], [-2.25, 2.25, -6.324], [-9.0, 6.751, -4.631], [0.0, 6.751, -4.631], [-4.5, 6.751, -4.631], [-9.0, 11.252, -4.631], [0.0, 2.25, -4.631], [-9.0, 9.002, -2.94], [-4.5, 4.501, -2.94], [-4.5, 9.002, -2.94], [0.0, 0.0, -2.94], [0.0, 4.501, -2.94], [-11.251, 9.002, -1.47], [-6.75, 4.501, -1.47], [-6.75, 9.002, -1.47], [2.25, 4.501, -1.47], [-2.25, 4.501, -1.47], [-6.75, 11.252, 0.0], [-2.25, 6.751, 0.0], [-6.75, 6.751, 0.0], [-11.251, 11.252, 0.0], [-2.25, 2.25, 0.0], [-9.0, 6.751, 1.693], [0.0, 6.751, 1.693], [-4.5, 6.751, 1.693], [-9.0, 11.252, 1.693], [0.0, 2.25, 1.693], [-9.0, 9.002, 3.384], [-4.5, 4.501, 3.384], [-4.5, 9.002, 3.384], [0.0, 0.0, 3.384], [0.0, 4.501, 3.384], [-11.251, 9.002, 4.854], [-6.75, 4.501, 4.854], [-6.75, 9.002, 4.854], [2.25, 4.501, 4.854], [-2.25, 4.501, 4.854], [-6.75, 11.252, 6.324], [-2.25, 6.751, 6.324], [-6.75, 6.751, 6.324], [-11.251, 11.252, 6.324], [-2.25, 2.25, 6.324], [-9.026, 6.76, 8.021], [0.007, 7.096, 8.091], [-4.544, 6.436, 8.034], [-8.966, 11.13, 8.021], [0.033, 2.166, 8.043], [-0.305, 4.631, 9.276], [-4.614, 8.813, 9.321], [-13.278, 8.899, 9.646], [-8.871, 8.937, 9.762], [-4.543, 3.979, 10.819], [-2.454, 6.295, 11.172], [-6.679, 8.607, 11.363], [-11.082, 8.59, 11.413], [-7.624, 5.15, 11.473], [-10.177, 12.109, 11.535], [-1.234, 3.023, 11.522], [0.931, 5.47, 11.566], [-1.764, 8.112, 13.279], [-0.944, 5.05, 13.289], [-3.193, 2.783, 13.316], [-4.73, 8.897, 13.372], [-6.998, 6.64, 13.374], [-3.946, 5.793, 13.374], [-10.712, 10.355, 13.428], [-8.472, 12.601, 13.438], [-10.01, 7.385, 13.454], [2.058, 4.31, 13.472], [-7.677, 9.568, 13.49], [-0.229, 2.111, 13.528], [-0.481, 6.832, 14.37], [-3.486, 7.598, 14.378], [-5.74, 5.353, 14.38], [-2.716, 4.567, 14.402], [-7.21, 11.339, 14.452], [-9.457, 9.094, 14.45], [-8.719, 6.106, 14.438], [-12.438, 9.822, 14.467], [-1.965, 1.57, 14.488], [0.296, 3.831, 14.491], [-6.466, 8.36, 14.516], [-10.186, 12.07, 14.571], [-4.482, 4.073, 15.685], [-2.212, 6.34, 15.687], [-2.963, 9.337, 15.708], [-5.214, 7.086, 15.709], [0.769, 5.591, 15.74], [-11.205, 8.585, 15.779], [-1.484, 3.346, 15.754], [-8.954, 10.833, 15.782], [-5.948, 10.098, 15.765], [-8.222, 7.83, 15.765], [1.558, 2.571, 15.79], [3.8, 4.819, 15.791], [-0.214, 2.082, 17.046], [-10.701, 10.325, 17.06], [2.036, 4.334, 17.048], [-8.45, 12.577, 17.061], [-9.957, 7.333, 17.049], [-6.961, 6.58, 17.005], [-3.966, 5.832, 16.979], [-7.703, 9.58, 17.046], [-4.707, 8.834, 17.007], [-1.719, 8.084, 16.977], [-3.225, 2.838, 17.008], [-0.974, 5.09, 17.007], [-12.455, 9.827, 18.136], [-9.446, 9.074, 18.135], [-10.205, 12.078, 18.139], [-7.199, 11.321, 18.137], [-8.701, 6.074, 18.108], [-5.711, 5.333, 18.073], [-2.727, 4.592, 18.086], [-6.452, 8.325, 18.1], [-3.464, 7.58, 18.075], [-0.474, 6.841, 18.084], [-1.966, 1.584, 18.117], [0.284, 3.834, 18.115], [3.834, 4.775, 20.128], [-11.16, 8.527, 20.15], [1.584, 2.531, 20.128], [-8.918, 10.778, 20.15], [-5.926, 10.032, 20.141], [-2.945, 9.311, 20.109], [-4.48, 4.082, 20.09], [-8.17, 7.794, 20.142], [-5.206, 7.068, 20.11], [-2.214, 6.339, 20.09], [0.791, 5.564, 20.099], [-1.446, 3.313, 20.098], [-12.442, 9.811, 22.137], [-9.449, 9.065, 22.178], [-10.197, 12.058, 22.144], [-7.198, 11.313, 22.173], [-8.714, 6.083, 22.162], [-5.727, 5.344, 22.118], [-2.717, 4.59, 22.074], [-6.466, 8.332, 22.168], [-3.473, 7.598, 22.117], [-0.468, 6.842, 22.078], [-1.952, 1.568, 22.087], [0.302, 3.821, 22.092], [-0.209, 2.072, 23.188], [-10.706, 10.314, 23.25], [2.046, 4.32, 23.189], [-8.452, 12.566, 23.246], [-9.958, 7.319, 23.275], [-6.969, 6.583, 23.246], [-3.97, 5.842, 23.174], [-7.705, 9.57, 23.277], [-4.716, 8.836, 23.244], [-1.72, 8.093, 23.18], [-3.207, 2.835, 23.149], [-0.962, 5.08, 23.153]]}, "structure_relaxed_in_r2scan": {"lattice_angstrom": [[4.5, 4.501, 0.0], [-13.501, 9.002, 0.0], [1.249, 1.724, 43.203]], "species": ["Ti", "Ti", "Ti", "Ti", "Ti", "Ti", "Ti", "Ti", "Ti", "Ti", "Ti", "Ti", "C", "C", "C", "C", "C", "C", "C", "C", "C", "C", "C", "C", "Ti", "Ti", "Ti", "Ti", "Ti", "Ti", "Ti", "Ti", "Ti", "Ti", "Ti", "Ti", "Se", "Se", "Se", "Se", "Se", "Se", "Te", "Cd", "Cd", "Cd", "Cd", "Cd", "Te", "Te", "Te", "Te", "Te", "Cd", "Cd", "Cd", "Cd", "Cd", "Se", "Se", "Se", "Se", "Se", "Cd", "Cd", "Cd", "Cd", "Cd", "Te", "Te", "Te", "Te", "Te", "Cd", "Cd", "Cd", "Cd", "Cd", "Se", "Se", "Se", "Se", "Se", "Cd", "Cd", "Cd", "Cd", "Cd", "Te", "Te", "Te", "Te", "Te", "Cd", "Cd", "Cd", "Cd", "Cd", "Se", "Se", "Se", "Se", "Se", "Cd", "Cd", "Cd", "Cd", "Cd", "Te", "Te", "Te", "Te", "Te", "Cd", "Cd", "Cd", "Cd", "Cd", "Te", "Se", "Se", "Se", "Se", "Se", "Se", "Ti", "Ti", "Ti", "Ti", "Ti", "Ti", "Ti", "Ti", "Ti", "Ti", "Ti", "Ti", "C", "C", "C", "C", "C", "C", "C", "C", "C", "C", "C", "C", "Ti", "Ti", "Ti", "Ti", "Ti", "Ti", "Ti", "Ti", "Ti", "Ti", "Ti", "Ti", "C", "C", "C", "C", "C", "C", "C", "C", "C", "C", "C", "C", "Ti", "Ti", "Ti", "Ti", "Ti", "Ti", "Ti", "Ti", "Ti", "Ti", "Ti", "Ti", "Si", "Si", "Si", "Si", "Si", "Si", "Si", "Si", "Si", "Si", "Si", "Si", "Ti", "Ti", "Ti", "Ti", "Ti", "Ti", "Ti", "Ti", "Ti", "Ti", "Ti", "Ti", "C", "C", "C", "C", "C", "C", "C", "C", "C", "C", "C", "C"], "cartesian_positions_angstrom": [[-3.455, 4.613, -18.782], [-1.201, 6.867, -18.776], [-0.467, 3.87, -18.786], [2.543, 3.104, -18.74], [1.778, 6.114, -18.768], [-6.463, 5.372, -18.726], [0.271, 0.842, -18.732], [-4.221, 7.614, -18.715], [-7.974, 11.342, -18.683], [-10.204, 9.103, -18.678], [-7.202, 8.345, -18.661], [-4.951, 10.594, -18.654], [-1.698, 5.13, -17.573], [1.276, 4.366, -17.465], [-11.486, 10.37, -17.434], [-4.688, 5.822, -17.438], [-3.944, 2.853, -17.475], [-2.431, 8.111, -17.434], [-0.986, 2.119, -17.47], [-9.243, 12.613, -17.43], [-10.717, 7.358, -17.357], [-8.47, 9.598, -17.363], [-5.435, 8.827, -17.354], [-7.687, 6.583, -17.358], [0.78, 2.615, -16.466], [-2.916, 6.32, -16.472], [-5.202, 4.12, -16.437], [-2.196, 3.405, -16.46], [-11.985, 8.571, -16.358], [0.007, 5.632, -16.419], [2.964, 4.884, -16.387], [-3.67, 9.336, -16.328], [-6.743, 10.08, -16.298], [-9.749, 10.906, -16.29], [-8.925, 7.874, -16.282], [-5.945, 7.073, -16.305], [-2.788, 1.936, -14.585], [2.143, 3.278, -14.533], [-8.044, 11.451, -14.532], [-1.762, 5.225, -14.507], [-7.074, 8.294, -14.393], [-6.271, 4.957, -14.368], [-10.37, 9.106, -14.2], [-3.935, 7.321, -13.984], [-5.045, 10.635, -13.939], [-11.018, 11.118, -12.129], [-6.709, 6.68, -12.058], [-2.341, 2.4, -12.038], [-4.159, 6.767, -11.1], [-9.249, 6.668, -11.06], [-0.354, 6.816, -11.016], [-8.604, 11.269, -10.89], [0.065, 2.252, -10.756], [-8.994, 9.031, -9.299], [-4.491, 4.454, -9.285], [-4.484, 8.96, -9.306], [-0.008, 4.698, -9.239], [-9.014, 13.37, -9.137], [-11.202, 8.999, -7.766], [-6.75, 4.523, -7.806], [-6.727, 8.966, -7.813], [2.218, 4.511, -7.761], [-2.272, 4.509, -7.786], [-6.75, 11.252, -6.324], [-2.25, 6.751, -6.324], [-6.75, 6.751, -6.324], [-11.251, 11.252, -6.324], [-2.25, 2.25, -6.324], [-9.0, 6.751, -4.631], [0.0, 6.751, -4.631], [-4.5, 6.751, -4.631], [-9.0, 11.252, -4.631], [0.0, 2.25, -4.631], [-9.0, 9.002, -2.94], [-4.5, 4.501, -2.94], [-4.5, 9.002, -2.94], [0.0, 0.0, -2.94], [0.0, 4.501, -2.94], [-11.251, 9.002, -1.47], [-6.75, 4.501, -1.47], [-6.75, 9.002, -1.47], [2.25, 4.501, -1.47], [-2.25, 4.501, -1.47], [-6.75, 11.252, 0.0], [-2.25, 6.751, 0.0], [-6.75, 6.751, 0.0], [-11.251, 11.252, 0.0], [-2.25, 2.25, 0.0], [-9.0, 6.751, 1.693], [0.0, 6.751, 1.693], [-4.5, 6.751, 1.693], [-9.0, 11.252, 1.693], [0.0, 2.25, 1.693], [-9.0, 9.002, 3.384], [-4.5, 4.501, 3.384], [-4.5, 9.002, 3.384], [0.0, 0.0, 3.384], [0.0, 4.501, 3.384], [-11.251, 9.002, 4.854], [-6.75, 4.501, 4.854], [-6.75, 9.002, 4.854], [2.25, 4.501, 4.854], [-2.25, 4.501, 4.854], [-6.75, 11.252, 6.324], [-2.25, 6.751, 6.324], [-6.75, 6.751, 6.324], [-11.251, 11.252, 6.324], [-2.25, 2.25, 6.324], [-9.025, 6.79, 8.029], [0.004, 7.058, 8.057], [-4.538, 6.46, 8.009], [-8.964, 11.145, 8.024], [0.033, 2.198, 8.037], [-0.404, 4.651, 9.373], [-4.605, 8.828, 9.353], [-13.272, 8.94, 9.667], [-8.857, 8.967, 9.835], [-4.568, 3.977, 10.88], [-2.466, 6.33, 11.177], [-6.632, 8.629, 11.364], [-11.09, 8.596, 11.422], [-7.64, 5.18, 11.487], [-10.141, 12.105, 11.55], [-1.265, 3.029, 11.518], [0.934, 5.46, 11.582], [-1.761, 8.097, 13.322], [-0.934, 5.054, 13.317], [-3.2, 2.782, 13.341], [-4.718, 8.857, 13.389], [-6.973, 6.628, 13.389], [-3.954, 5.807, 13.384], [-10.719, 10.346, 13.428], [-8.469, 12.592, 13.44], [-9.984, 7.363, 13.425], [2.051, 4.302, 13.473], [-7.677, 9.553, 13.479], [-0.216, 2.104, 13.506], [-0.473, 6.822, 14.388], [-3.47, 7.58, 14.404], [-5.734, 5.337, 14.387], [-2.72, 4.576, 14.398], [-7.196, 11.328, 14.436], [-9.462, 9.075, 14.44], [-8.706, 6.08, 14.434], [-12.443, 9.819, 14.46], [-1.956, 1.575, 14.47], [0.288, 3.818, 14.484], [-6.467, 8.355, 14.502], [-10.186, 12.062, 14.549], [-4.477, 4.065, 15.694], [-2.207, 6.328, 15.696], [-2.964, 9.334, 15.715], [-5.209, 7.082, 15.72], [0.764, 5.589, 15.749], [-11.209, 8.585, 15.764], [-1.478, 3.344, 15.758], [-8.96, 10.83, 15.774], [-5.941, 10.083, 15.762], [-8.207, 7.822, 15.765], [1.556, 2.575, 15.788], [3.796, 4.814, 15.787], [-0.205, 2.069, 17.021], [-10.715, 10.334, 17.055], [2.042, 4.325, 17.022], [-8.463, 12.586, 17.059], [-9.944, 7.317, 17.006], [-6.97, 6.593, 17.02], [-3.958, 5.817, 16.955], [-7.696, 9.568, 17.011], [-4.721, 8.839, 17.024], [-1.706, 8.07, 16.955], [-3.234, 2.845, 17.011], [-0.984, 5.095, 17.013], [-12.454, 9.826, 18.144], [-9.454, 9.069, 18.08], [-10.206, 12.076, 18.147], [-7.2, 11.323, 18.077], [-8.703, 6.073, 18.127], [-5.711, 5.327, 18.03], [-2.73, 4.591, 18.097], [-6.455, 8.327, 18.126], [-3.46, 7.576, 18.032], [-0.482, 6.843, 18.1], [-1.973, 1.579, 18.075], [0.282, 3.832, 18.074], [3.729, 4.904, 20.114], [-11.003, 8.374, 20.136], [1.461, 2.647, 20.114], [-8.734, 10.604, 20.138], [-6.075, 10.201, 20.135], [-2.783, 9.15, 20.098], [-4.586, 4.22, 20.09], [-8.328, 7.933, 20.134], [-5.047, 6.915, 20.097], [-2.339, 6.441, 20.09], [0.894, 5.463, 20.1], [-1.341, 3.207, 20.103], [-12.454, 9.818, 22.101], [-9.454, 9.063, 22.212], [-10.2, 12.066, 22.101], [-7.202, 11.318, 22.205], [-8.722, 6.088, 22.134], [-5.724, 5.344, 22.149], [-2.72, 4.591, 22.062], [-6.475, 8.343, 22.127], [-3.47, 7.594, 22.144], [-0.471, 6.845, 22.06], [-1.958, 1.575, 22.119], [0.288, 3.822, 22.123], [-0.2, 2.061, 23.206], [-10.72, 10.331, 23.219], [2.05, 4.311, 23.196], [-8.471, 12.581, 23.22], [-9.952, 7.316, 23.287], [-6.979, 6.6, 23.215], [-3.962, 5.834, 23.204], [-7.702, 9.566, 23.289], [-4.728, 8.848, 23.215], [-1.713, 8.087, 23.197], [-3.223, 2.844, 23.144], [-0.972, 5.096, 23.146]]}}], "notes_on_the_results": {"notes": ["in cell 1 the two interfaces together are rich in the semiconductor's anions, as the search could choose among a face's endings and add atoms; a real contact with fewer to draw on could have another barrier", "at electron barriers under 0.14 eV the Fermi level is inside r²SCAN's own conduction band, whose electrons may hold the barrier up", "a negative interface energy may mean that the two crystals gain by reacting, or may come from where a free chemical potential was put in its range. The barrier is that of the arrangements found, and another search could give a different one", "the search could add or remove atoms at the chemical potentials given, as if from a reservoir, and the interface energy includes what that gained; had the two crystals been their only source, with pure elements left over or the alloy's proportions shifted, the same cells would give 1.08 J/m², or less if those elements reacted in turn", "along (001) this ordered alloy is a stack of pure planes, and the search tried only three of each face's four endings, so which parent compound's layer meets the contact, and a surplus of up to a plane, may come from that limit or from only a slight preference"]}, "run_times": ["structure search with the learned potential PET-MAD (221 atoms): 1,376 s on 16 vCPUs (AMD EPYC).", "r²SCAN relaxation in our DFT code (221 atoms): 1,174 s on 60 vCPUs (AMD EPYC).", "r²SCAN single point in our DFT code (221 atoms): 694 s on 60 vCPUs (Intel Xeon)."]}